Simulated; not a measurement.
{"what": "The passage of one Re atom through graphene with a six-atom hole (one ring) whose 6 rim atoms are replaced by O.", "series": ["Metals through graphene with a six-atom hole (one ring) whose 6 rim atoms are replaced by O (the metal changes)", "Re through openings in graphene (the opening changes)"], "method": "Plane-wave PAW DFT in our DFT code, with a smooth cutoff about 540 eV, Gaussian smearing of 0.05 eV, a dipole correction and a search for lower electronic states at each minimum and top. Structures, and every value that names no other method, are from r²SCAN+rVV10 on a shifted 2×2 k-mesh, at its own lattice constant. The values of HSE06+rVV10, rev-vdW-DF2, RPBE are single points at those structures, and not their own minima or saddles. HSE06's rVV10 has our DFT code's own fitted damping. RPBE has no dispersion. Each value under energies includes the change that r²SCAN+rVV10 gave on a shifted 4×4 k-mesh. The periodic cell is neutral, with one guest, and the sheet free-standing, with no substrate, metal film or field. Energies are static, with no zero-point or thermal terms, and with collinear spin and no spin–orbit coupling.", "search": "The learned potential PET-MAD-S 1.6 proposed the structures: it dropped the atom on up to ten spots of each face (or of one, where they're alike) and put it at 16 random places in the sheet, all within 3.4 Å of the defect's middle, and relaxed 6 ways through, of which 1 had its minima relaxed in DFT. The minima and tops given here were then relaxed in r²SCAN+rVV10, with every atom free and the cell fixed, the tops by a climbing elastic band. The atom was also dropped into the widest channel, and straight over the potential's best landing, in r²SCAN+rVV10 itself. The path is the lowest over all those hops, which may be joined through copies by symmetry. Hops that looked far lower than the highest weren't climbed. No path was tried on which the atom stays behind in place of one of the sheet's, so a lower route may exist. The landings and the path were chosen on the coarser k-mesh. In choosing the deepest minimum, one more within 0.15 eV of the lowest was also compared on the finer one. The hops include a band down the opening's middle, which r²SCAN+rVV10 climbed with no proposal.", "lab_check": "The barriers are unchecked, as we found no measured one for a metal's passage through a known opening. Against related measurements, mostly on supported sheets or bulk crystals, r²SCAN+rVV10 missed two of our marks. Taking a top under the free atom's energy plus 0.3 eV as passable, it gave 4 of 5 reported outcomes (3 of them inferred with DFT's help), but not the only one that was blocked, Au at bilayer silica. For K on graphene it gave a binding 46% (0.46 eV) stronger, and a height just over 7% lower, than those on graphite, against marks of 25% and 7%. It met our marks on 6 bond lengths in graphene's holes (1.2% off on average; 4 are EXAFS fits of N-doped carbon powders) and on adatoms' sites and magnetism (5 of 6 right, but not Co's site).", "known_errors": "The search can miss a lower path or minimum. A second one, with other random starts and twice the effort, moved 5 of 58 random cases' barriers by over 0.1 eV: one down by 0.4 eV (53%), and four up by 8 to 14%. Another learned potential led DFT to a barrier over 0.1 eV lower in 2 of 27 (by 4 to 5%), and to such a deeper minimum in 1 of 28 (by 7% of its binding). Cells about twice as large moved 10 barriers by 0.05 eV on average (1.5% of their mean, but 45% of the smallest), and their binding energies by up to 7%, though the cases that depend most on the k-mesh weren't among them. In 4 cases VASP, on the same structures, differed by up to 0.02 eV in the barrier (at most 8%) and up to 0.13 eV in the binding energy (29% of that one).", "definitions": "A minimum counts if the guest has pulled none of the sheet's atoms from its place and lies within 4.2 Å of the defect's axis, or else only where no other was found. A landing is the lowest such one that an atom dropped from that side relaxed into, which can lie within the sheet, or at which the proposed paths stopped at over 0.5 Å from the middle on that side, if the way from there has the same top. A barrier is the path's top over that landing, so it leaves out the energy to get away again afterwards. The binding energy is the free atom's and the empty sheet's, less that of the deepest minimum that counts, which needn't lie on the path. A height is over the sheet's middle plane, as that lies about the atom. The solid metal is hcp Re.", "empty_sheet": {"cell": "C60O6", "unstrained_lattice_constant_A": 2.455, "faces_are_alike": true, "widest_straight_channel_radius_to_the_nuclei_A": 2.83, "buckling_A": 0.0, "cell_moment_muB": {"r²SCAN+rVV10": 0.0, "HSE06+rVV10": 0.0, "rev-vdW-DF2": 0.0, "RPBE": 0.0}, "work_function_of_the_upper_face_eV": 4.06, "about": "This is the lowest form that was found from starts near the plain cut. One whose atoms have hopped to other sites could be lower.", "largest_move_as_the_opening_relaxed_A": 0.04}, "free_atom_moment_muB": {"r²SCAN+rVV10": 5.0, "HSE06+rVV10": 5.0, "rev-vdW-DF2": 5.0, "RPBE": 5.0}, "energies": {"barrier_from_above_eV": {"r²SCAN+rVV10": 0.3, "HSE06+rVV10": 0.57, "rev-vdW-DF2": 0.52, "RPBE": 0.87}, "binding_energy_eV": {"r²SCAN+rVV10": 2.34, "HSE06+rVV10": 1.82, "rev-vdW-DF2": 2.17, "RPBE": 1.3}, "top_over_the_free_atom_eV": {"r²SCAN+rVV10": 0.05, "HSE06+rVV10": 0.31, "rev-vdW-DF2": 0.3, "RPBE": 1.0}, "top_over_the_deepest_minimum_eV": {"r²SCAN+rVV10": 2.39, "HSE06+rVV10": 2.13, "rev-vdW-DF2": 2.47, "RPBE": 2.3}, "deepest_minimum_over_the_solid_metal_eV": {"r²SCAN+rVV10": 5.62}, "top_over_the_solid_metal_eV": {"r²SCAN+rVV10": 8.01}, "deepest_minimum_over_an_adatom_on_the_perfect_sheet_eV": {"r²SCAN+rVV10": -2.18, "HSE06+rVV10": -1.81, "rev-vdW-DF2": -2.12, "RPBE": -1.85}, "top_over_an_adatom_on_the_perfect_sheet_eV": {"r²SCAN+rVV10": 0.21, "HSE06+rVV10": 0.32, "rev-vdW-DF2": 0.35, "RPBE": 0.45}}, "agreement": {"barrier_from_above": "The 4 functionals span 0.57 eV (190% of r²SCAN+rVV10's value), and agree on the sign.", "binding_energy": "The 4 functionals span 1.04 eV (44% of r²SCAN+rVV10's value), and agree on the sign.", "top_over_the_free_atom": "The 4 functionals span 0.95 eV, and agree on the sign."}, "rates": {"about": "log₁₀ of the passages a second of an atom at the upper landing, by Arrhenius's law with an assumed, and not calculated, attempt frequency of 10¹³ per second. It leaves out getting away on the far side, and the atom's leaving by easier ways.", "at_100_C": {"r²SCAN+rVV10": 8.9, "HSE06+rVV10": 5.3, "rev-vdW-DF2": 6.0, "RPBE": 1.2, "spread_in_decades": 7.7}, "at_400_C": {"r²SCAN+rVV10": 10.8, "HSE06+rVV10": 8.7, "rev-vdW-DF2": 9.1, "RPBE": 6.5, "spread_in_decades": 4.3}}, "landing_from_above": {"height_A": 2.27, "nearest_neighbours_A": {"O": [3.62, 3.62, 3.63, 3.63, 3.64, 3.64]}, "guest_hirshfeld_moment_muB": 4.98, "guest_bader_charge_e": 0.07, "largest_move_of_a_sheet_atom_A": 0.02, "cell_moment_muB": {"r²SCAN+rVV10": 5.0, "HSE06+rVV10": 5.0, "rev-vdW-DF2": 5.0, "RPBE": 5.0}, "work_function_of_the_upper_face_eV": 3.99}, "deepest_minimum": {"height_A": 0.06, "nearest_neighbours_A": {"O": [1.92, 1.92], "C": [1.96, 1.96]}, "guest_hirshfeld_moment_muB": 2.31, "guest_bader_charge_e": 1.57, "sheet_bonds_opened": ["C–O from 1.39 to 2.56 Å", "C–O from 1.39 to 2.56 Å"], "largest_move_of_a_sheet_atom_A": 0.98, "cell_moment_muB": {"r²SCAN+rVV10": 3.0, "HSE06+rVV10": 3.0, "rev-vdW-DF2": 3.0, "RPBE": 3.0}, "work_function_of_the_upper_face_eV": 4.15}, "top_of_the_path": {"height_A": -0.0, "nearest_neighbours_A": {"O": [2.83, 2.83, 2.83, 2.83, 2.84, 2.84]}, "guest_hirshfeld_moment_muB": 4.99, "guest_bader_charge_e": 0.46, "largest_move_of_a_sheet_atom_A": 0.01, "cell_moment_muB": {"r²SCAN+rVV10": 5.27, "HSE06+rVV10": 5.01, "rev-vdW-DF2": 5.25, "RPBE": 5.3}, "about_the_moments": "On so coarse a k-mesh a hybrid can give a sheet with little or no gap a false moment.", "work_function_of_the_upper_face_eV": 3.4, "energy_of_bending_the_sheet_alone_eV": 0.03}, "lower_minimum_with_an_atom_of_the_sheet_out_of_its_place": {"under_the_deepest_that_counts_eV": 1.6, "height_A": 0.2, "from_the_axis_A": 2.31, "nearest_neighbours_A": {"O": [1.71], "C": [2.0, 2.0]}, "sheet_bonds_opened": ["C–O from 1.39 to 3.13 Å", "C–O from 1.39 to 3.11 Å"]}, "path": {"about": "From above to below, in r²SCAN+rVV10, without the finer mesh. Energies count from the landing from above, and the images' include the smearing's entropy.", "steps": [{"minimum_eV": 0.0, "height_A": 2.27, "nearest_neighbours_A": {"O": [3.62, 3.62, 3.63, 3.63, 3.64, 3.64]}}, {"hop": "climbed", "top_eV": 0.33, "images_height_A": [2.27, 1.76, 1.2, 0.57, -0.0, -0.84, -1.56, -2.27], "images_eV": [0.0, 0.06, 0.17, 0.22, 0.31, 0.18, 0.11, 0.0], "images_cell_moment_muB": [5.0, 5.0, 5.2, 5.5, 5.3, 5.4, 5.0, 5.0]}, {"minimum_eV": 0.0, "height_A": -2.27, "nearest_neighbours_A": {"O": [3.62, 3.62, 3.63, 3.63, 3.64, 3.64]}}], "higher_paths_tops_eV": [0.35]}, "structures": {"about": "Cartesian positions in Å, from r²SCAN+rVV10, of the guest and of 24 of the sheet's atoms about its way.", "cell": [[14.728, 0.0, 0.0], [-7.364, 12.755, 0.0], [0.0, 0.0, 14.0]], "empty": ["C -1.21 3.51 0.00", "O 0.00 2.83 0.00", "C -1.23 4.93 0.00", "C 2.43 -2.80 0.00", "C 3.66 -3.53 0.00", "O 2.45 -1.41 0.00", "O 2.45 1.41 0.00", "C 3.64 0.70 0.00", "C 1.21 3.51 0.00", "C 2.43 2.80 0.00", "C 1.23 4.93 0.00", "C 3.64 -0.70 0.00", "C 4.89 -1.40 0.00", "C 4.89 1.40 0.00", "C 3.66 3.53 0.00", "C -3.64 0.70 0.00", "C -2.43 -2.80 0.00", "C -1.21 -3.51 0.00", "C -3.64 -0.70 0.00", "O -2.45 -1.41 0.00", "O -2.45 1.41 0.00", "C -2.43 2.80 0.00", "O 0.00 -2.83 0.00", "C 1.21 -3.51 0.00"], "landing_from_above": ["Re 0.01 0.00 2.27", "C -1.21 3.51 0.00", "O 0.00 2.82 -0.02", "C -1.23 4.93 0.00", "C 2.43 -2.80 0.00", "C 3.66 -3.53 0.00", "O 2.45 -1.41 -0.02", "O 2.45 1.41 -0.02", "C 3.64 0.70 0.00", "C 1.21 3.51 0.00", "C 2.43 2.80 0.00", "C 1.23 4.93 0.00", "C 3.64 -0.70 0.00", "C 4.89 -1.40 0.00", "C 4.89 1.40 0.00", "C 3.66 3.53 0.00", "C -3.64 0.70 0.00", "C -2.43 -2.80 0.00", "C -1.21 -3.51 0.00", "C -3.64 -0.70 0.00", "O -2.45 -1.41 -0.02", "O -2.45 1.41 -0.02", "C -2.43 2.80 0.00", "O 0.00 -2.82 -0.02", "C 1.21 -3.51 0.00"], "deepest_minimum": ["Re -2.19 0.00 0.00", "C -1.17 3.61 -0.14", "O 0.02 2.90 -0.20", "C -1.20 5.00 -0.02", "C 2.43 -2.82 -0.06", "C 3.65 -3.54 -0.01", "O 2.42 -1.43 -0.08", "O 2.42 1.43 -0.08", "C 3.61 0.71 -0.02", "C 1.22 3.55 -0.09", "C 2.43 2.82 -0.06", "C 1.25 4.97 -0.03", "C 3.61 -0.71 -0.02", "C 4.85 -1.40 0.03", "C 4.85 1.40 0.04", "C 3.65 3.54 -0.01", "C -3.87 0.68 0.75", "C -2.35 -2.90 -0.33", "C -1.17 -3.61 -0.13", "C -3.87 -0.68 0.75", "O -2.18 -1.70 -0.90", "O -2.18 1.70 -0.90", "C -2.35 2.90 -0.34", "O 0.01 -2.90 -0.19", "C 1.22 -3.55 -0.09"], "top_of_the_path": ["Re 0.00 0.00 0.00", "C -1.22 3.52 0.00", "O 0.00 2.83 0.00", "C -1.23 4.94 0.00", "C 2.44 -2.82 0.00", "C 3.66 -3.53 0.00", "O 2.45 -1.42 0.00", "O 2.45 1.42 0.00", "C 3.66 0.70 0.00", "C 1.22 3.52 0.00", "C 2.43 2.81 0.00", "C 1.23 4.94 0.00", "C 3.66 -0.70 0.00", "C 4.89 -1.41 0.00", "C 4.89 1.40 0.00", "C 3.66 3.53 0.00", "C -3.66 0.70 0.00", "C -2.43 -2.81 0.00", "C -1.22 -3.52 0.00", "C -3.66 -0.70 0.00", "O -2.45 -1.42 0.00", "O -2.45 1.42 0.00", "C -2.44 2.82 0.00", "O 0.00 -2.83 0.00", "C 1.22 -3.52 0.00"]}, "run_times": ["relaxation with r²SCAN+rVV10 in our DFT code (2 atoms): 4 s on 8 vCPUs (AMD EPYC).", "starting structures, relaxed by the learned potential PET-MAD-S 1.6 (66 atoms): 47 s on 4 vCPUs (AMD EPYC).", "r²SCAN+rVV10 relaxations in our DFT code, with searches for lower electronic states, 13 runs (66 to 67 atoms): 65 to 2,621 s each on 16 vCPUs (AMD EPYC, Intel Xeon).", "a search for resting places and paths, by the learned potential PET-MAD-S 1.6 (67 atoms): 550 s on 8 vCPUs (Intel Xeon).", "r²SCAN+rVV10 climbing elastic band in our DFT code, with a search for lower electronic states at its top, 6 runs (67 atoms): 1,166 to 2,660 s each on 16 vCPUs (AMD EPYC, AMD EPYC 9755, Intel Xeon).", "single points in our DFT code, with searches for lower electronic states, by r²SCAN+rVV10, rev-vdW-DF2, RPBE, 6 runs (1 to 67 atoms): 138 to 1,436 s each on 16 vCPUs (AMD EPYC, AMD EPYC 9755, Intel Xeon, Intel Xeon 6975P-C).", "HSE06+rVV10 single point in our DFT code, started from r²SCAN+rVV10's, with searches for lower electronic states, 4 runs (1 to 67 atoms): 16 to 42 s each on one H100.", "single points in our DFT code, with searches for lower electronic states, by r²SCAN+rVV10 (66 atoms): 144 s on 16 vCPUs (Intel Xeon).", "HSE06+rVV10 single point in our DFT code, started from r²SCAN+rVV10's, with searches for lower electronic states (66 atoms): 24 s on one H200.", "r²SCAN+rVV10 relaxation of the solid metal in our DFT code (2 atoms): 21 s on 8 vCPUs (AMD EPYC 9755)."]}